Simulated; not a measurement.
{"formula": "Na3Cd2OsO6", "space_group": "C2/m", "property": "electric field gradients and quadrupole couplings", "method": {"name": "r²SCAN", "program": "dft", "known_error": "These runs use the DFT code's usual PAW data, as the ground state did."}, "notes": ["The gradients are for atoms at rest. Vzz is the tensor's principal value of largest size. A coupling is the size of eQVzz/h, for the isotope's tabulated quadrupole moment Q (Stone, IAEA, INDC(NDS)-0833, 2021). A site's number counts its element's sites in the structure's order.", "Spin–orbit coupling is left out, which can move the gradients at and beside Os. In our tests it moved some heavy elements' by next to nothing, and Bi's in Bi₂Se₃ by over half.", "We haven't compared a gradient at Os with measurement, so the known error doesn't cover it.", "The gradient at Os depends on how its open d shell is filled, which spin–orbit coupling, left out here, can change. In our tests on four salts of Fe with nearly degenerate d orbitals, the splittings were mostly 1.6 to 3 times too large.", "The remaining notes are on the crystal's structure and ground state.", "With spin–orbit coupling a gap in r²SCAN is usually too narrow, so it needn't be nearer the real one than the gap without.", "The magnetic orders were compared without spin–orbit coupling, which is strong on Os, and can change which is lowest.", "r²SCAN can choose the wrong magnetic order, or give one to a crystal that really has none."], "caution": "Some of these results are doubtful; see the notes after them.", "values": {"sites": {"Na1": {"Vzz_1e21_V_per_m2": 1.96, "asymmetry": 0.82, "isotope": "23Na", "quadrupole_coupling_size_MHz": 4.93, "highest_NQR_line_MHz": 2.73}, "Na2": {"Vzz_1e21_V_per_m2": -1.08, "asymmetry": 0.2, "isotope": "23Na", "quadrupole_coupling_size_MHz": 2.72, "highest_NQR_line_MHz": 1.37}, "Cd": {"Vzz_1e21_V_per_m2": 6.59, "asymmetry": 0.27}, "Os": {"Vzz_1e21_V_per_m2": -4.45, "asymmetry": 0.27, "Vzz_axis": "towards a neighbouring O", "isotope": "189Os", "quadrupole_coupling_size_MHz": 92.6, "highest_NQR_line_MHz": 46.9}, "O1": {"Vzz_1e21_V_per_m2": 5.09, "asymmetry": 0.32, "isotope": "17O", "quadrupole_coupling_size_MHz": 3.15, "highest_NQR_line_MHz": 0.927}, "O2": {"Vzz_1e21_V_per_m2": 5.53, "asymmetry": 0.2, "isotope": "17O", "quadrupole_coupling_size_MHz": 3.42, "highest_NQR_line_MHz": 1.02}}}, "structure": {"cell": {"a": 5.689, "b": 9.801, "c": 5.674, "beta": 110.15}, "sites": [["Na", "2a", 0, 0, 0], ["Na", "4g", 0, 0.3332, 0], ["Cd", "4h", 0, 0.1669, 0.5], ["Os", "2d", 0, 0.5, 0.5], ["O", "4i", 0.2816, 0, 0.7071], ["O", "8j", 0.2161, 0.3551, 0.7157]], "relaxed_in": "r²SCAN", "starting_structure": "a calculated one, made by putting other elements into a structure from the Materials Project or the Crystallography Open Database and relaxing it with the learned potential PET-OMat"}, "ground_state": {"method": "r²SCAN", "program": "dft", "energy_above_hull_meV_per_atom": 0, "magnetic_order": "antiferromagnetic"}, "notes_on_the_results": {"notes": ["By Löwdin's projections in the DFT code, Os's d orbitals hold 5.69 electrons, and dxy + dx²−y² − (dxz + dyz)/2 − dz² is 0.00, with z along the axis of Vzz. These counts move charge from anions to cations, so they compare only between sites with like neighbours, and to about 0.03 electron. A positive imbalance makes Vzz more positive, but uneven p orbitals, which aren't counted, often outweigh it.", "The gradients are those of the magnetic state, whose order, uneven filling of the orbitals or slight distortion can give a site a gradient or an asymmetry that the structure's symmetry forbids. Where it makes a site's atoms differ, the largest is given. Vzz runs from +5.34 to +5.53 at O2. An NQR line leaves out the hyperfine field of that order, which would split it.", "Where the asymmetry is near 1, Vzz's sign and axis say little.", "The remaining notes are on the crystal's structure and ground state.", "A non-collinear magnetic order, of which none was calculated, is likely to be lower.", "Without a U, the gap in r²SCAN of a compound with moments on an open d shell can be several times too narrow."]}, "run_times": {"this_property": ["r²SCAN single point with electric field gradients (24 atoms, 144 k-points, spin-polarised): 58 s on 16 vCPUs (Intel Xeon).", "r²SCAN single point (24 atoms, 144 k-points, spin-polarised): 94 s on 16 vCPUs (Intel Xeon).", "Together these used 41 vCPU-minutes."]}}